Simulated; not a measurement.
{"formula": "WOCl4", "space_group": "I4", "property": "formation and cohesive energy", "units": {"formation energy": "eV per atom", "cohesive energy": "eV per atom"}, "notes": ["The measured volume is a single paper's, mostly at room temperature, and other papers' can differ from it by 1 or 2%.", "These energies are for 0 K, without zero-point motion, and without spin–orbit coupling unless their method names it.", "The starting structure is a measured one from the Crystallography Open Database, with 6 atoms in the primitive cell.", "The ground states with a U are in PBE+U (U = 6.2 eV on W).", "A method without structure_from relaxed the crystal itself. Its time sums all of its runs on this crystal, with any search of magnetic orders. A method with structure_from starts from that ground state, whose runs its time leaves out, and so does one with relaxed_again_from, which then relaxes the crystal by its own method. Runs on elements and free atoms, which many crystals share, are mostly left out too. Machines differ, so like runs' times can differ severalfold. K-points are counted before symmetry."], "caution": "Some of these results are doubtful; see the notes after them.", "calculated": {"learned potentials": [{"method": "PET-MAD (a learned potential that was trained on r²SCAN), at its own relaxed structure and not DFT's", "program": "UPET 0.3.1; MACE 0.3.16; ASE 3.30", "values": {"formation energy": -1.392}, "vCPU_hours": 0.5, "longest_run": "The learned potentials MACE-MPA-0, PET-MAD, PET-OMat and PET-OMATPES, relaxation in each (12 atoms): 78 s on 4 vCPUs (AMD EPYC)", "time_is_shared_with": ["PET-OMATPES"]}, {"method": "PET-OMATPES (a learned potential that was trained on r²SCAN), at its own relaxed structure and not DFT's", "program": "UPET 0.3.1; MACE 0.3.16; ASE 3.30", "values": {"formation energy": -1.361}, "vCPU_hours": 0.5, "longest_run": "The learned potentials MACE-MPA-0, PET-MAD, PET-OMat and PET-OMATPES, relaxation in each (12 atoms): 78 s on 4 vCPUs (AMD EPYC)", "time_is_shared_with": ["PET-MAD"]}], "the local density approximation": [{"method": "LDA", "program": "our DFT code", "notes": ["Its PAW files were made for PBE, and in tests two programs' LDA formation energies typically differed by 0.01 eV per atom, and by 0.02 in oxides."], "values": {"formation energy": -1.437}, "volume_above_measured_percent": -11.6, "vCPU_hours": 0.037, "longest_run": "Our DFT code, LDA relaxation (6 atoms, 81 k-points, 12 steps): 13 s on 4 vCPUs (AMD EPYC)"}], "GGAs": [{"method": "BLYP", "program": "our DFT code", "caution": "Some of these results are doubtful; see the notes after them.", "values": {"formation energy": -1.331}, "volume_above_measured_percent": 206.2, "vCPU_hours": 0.3, "longest_run": "Our DFT code, BLYP relaxation, unconverged (6 atoms, 135 k-points, 30 steps): 2.1 min on 4 vCPUs (AMD EPYC)", "notes_on_the_results": {"notes": ["Its relaxed structure has space group I4mm."]}}, {"method": "PBE", "program": "VASP 6.6.1", "caution": "Some of these results are doubtful; see the notes after them.", "values": {"formation energy": -1.244}, "volume_above_measured_percent": 29.2}, {"method": "PBE", "program": "our DFT code", "caution": "Some of these results are doubtful; see the notes after them.", "values": {"formation energy": -1.253}, "volume_above_measured_percent": 29.3, "vCPU_hours": 0.053, "longest_run": "Our DFT code, PBE relaxation (6 atoms, 81 k-points, 22 steps): 26 s on 4 vCPUs (AMD EPYC)"}, {"method": "PBEsol", "program": "our DFT code", "values": {"formation energy": -1.261}, "volume_above_measured_percent": 5.2, "vCPU_hours": 0.039, "longest_run": "Our DFT code, PBEsol relaxation (6 atoms, 81 k-points, 10 steps): 11 s on 4 vCPUs (AMD EPYC)"}, {"method": "PBEsol", "program": "VASP 6.6.1", "values": {"formation energy": -1.253}, "volume_above_measured_percent": 5.2}, {"method": "revPBE", "program": "our DFT code", "caution": "Some of these results are doubtful; see the notes after them.", "values": {"formation energy": -1.2}, "volume_above_measured_percent": 115.4, "vCPU_hours": 0.25, "longest_run": "Our DFT code, revPBE relaxation (6 atoms, 160 k-points, 27 steps): 2.5 min on 4 vCPUs (AMD EPYC)", "notes_on_the_results": {"notes": ["Its relaxed structure has space group I4mm."]}}, {"method": "RPBE", "program": "our DFT code", "caution": "Some of these results are doubtful; see the notes after them.", "values": {"formation energy": -1.216}, "volume_above_measured_percent": 75.9, "vCPU_hours": 0.09, "longest_run": "Our DFT code, RPBE relaxation, unconverged (6 atoms, 81 k-points, 30 steps): 43 s on 4 vCPUs (AMD EPYC)", "notes_on_the_results": {"notes": ["Its relaxation moved far from the starting structure, so its bonding may differ from the real crystal's."]}}], "GGAs with dispersion forces": [{"method": "BEEF-vdW", "program": "VASP 6.6.1", "values": {"formation energy": -1.324}, "volume_above_measured_percent": 13.6}, {"method": "optB86b-vdW", "program": "VASP 6.6.1", "values": {"formation energy": -1.394}, "volume_above_measured_percent": -2.9}, {"method": "optB88-vdW", "program": "VASP 6.6.1", "values": {"formation energy": -1.448}, "volume_above_measured_percent": -2.7}, {"method": "PBE+D3", "program": "our DFT code", "caution": "Some of these results are doubtful; see the notes after them.", "values": {"formation energy": -1.308}, "volume_above_measured_percent": -0.8, "vCPU_hours": 0.042, "longest_run": "Our DFT code, PBE+D3 relaxation (6 atoms, 81 k-points, 8 steps): 16 s on 4 vCPUs (AMD EPYC)"}, {"method": "rev-vdW-DF2", "program": "VASP 6.6.1", "values": {"formation energy": -1.361}, "volume_above_measured_percent": -2.3}, {"method": "revPBE+D3", "program": "our DFT code", "caution": "Some of these results are doubtful; see the notes after them.", "values": {"formation energy": -1.276}, "volume_above_measured_percent": -3.2, "vCPU_hours": 0.052, "longest_run": "Our DFT code, revPBE+D3 relaxation (6 atoms, 81 k-points, 10 steps): 24 s on 4 vCPUs (AMD EPYC)"}, {"method": "rVV10", "program": "VASP 6.6.1", "values": {"formation energy": -1.408}, "volume_above_measured_percent": -3.5}, {"method": "vdW-DF-cx", "program": "VASP 6.6.1", "values": {"formation energy": -1.335}, "volume_above_measured_percent": 0.6}, {"method": "vdW-DF2", "program": "VASP 6.6.1", "values": {"formation energy": -1.502}, "volume_above_measured_percent": 5.0}, {"method": "vdW-DF3-opt2", "program": "VASP 6.6.1", "values": {"formation energy": -1.391}, "volume_above_measured_percent": -4.7}, {"method": "BEEF-vdW, with its ensemble's spread", "program": "VASP 6.6.1", "relaxed_again_from": "r²SCAN+rVV10", "uncertainty_of_the_calculation": {"formation energy": 0.2}, "values": {"formation energy": -1.324}}], "meta-GGAs": [{"method": "LAK", "program": "VASP 6.6.1", "values": {"formation energy": -1.492}, "volume_above_measured_percent": -0.5}, {"method": "MS2", "program": "VASP 6.6.1", "values": {"formation energy": -1.226}, "volume_above_measured_percent": 11.1}, {"method": "revTPSS", "program": "VASP 6.6.1", "notes": ["In our tests this functional took one or more elements, which it isn't run on, to energies that seem too low by over 0.1 eV per atom. A compound could do the same."], "caution": "Some of these results are doubtful; see the notes after them.", "values": {"formation energy": -1.171}, "volume_above_measured_percent": 52.3, "notes_on_the_results": {"notes": ["Its relaxation moved far from the starting structure, so its bonding may differ from the real crystal's."]}}, {"method": "r²SCAN", "program": "our DFT code", "values": {"formation energy": -1.39, "cohesive energy": 4.06}, "volume_above_measured_percent": 5.4, "vCPU_hours": 0.091, "longest_run": "Our DFT code, r²SCAN relaxation (6 atoms, 81 k-points, 10 steps): 38 s on 4 vCPUs (Intel Xeon)"}, {"method": "r²SCAN", "program": "VASP 6.6.1", "values": {"formation energy": -1.385, "cohesive energy": 4.04}, "volume_above_measured_percent": 5.2}, {"method": "r²SCAN", "program": "ABINIT 10.8.3", "notes": ["With this program's PAW files, the formation energies of some oxides, nitrides and fluorides lay 0.04 to 0.07 eV per atom from another program's in tests."], "values": {"formation energy": -1.377}, "volume_above_measured_percent": 6.7}, {"method": "r²SCAN+D3", "program": "our DFT code", "caution": "Some of these results are doubtful; see the notes after them.", "values": {"formation energy": -1.428}, "volume_above_measured_percent": -1.9, "vCPU_hours": 0.083, "longest_run": "Our DFT code, r²SCAN+D3 relaxation (6 atoms, 81 k-points, 11 steps): 22 s on 4 vCPUs (AMD EPYC)"}, {"method": "r²SCAN+D4", "program": "our DFT code", "values": {"formation energy": -1.43}, "volume_above_measured_percent": -0.5, "vCPU_hours": 0.077, "longest_run": "Our DFT code, r²SCAN+D4 relaxation (6 atoms, 81 k-points, 10 steps): 22 s on 4 vCPUs (AMD EPYC)"}, {"method": "r²SCAN+rVV10", "program": "our DFT code", "values": {"formation energy": -1.439, "cohesive energy": 4.19}, "volume_above_measured_percent": -3.5, "vCPU_hours": 0.077, "longest_run": "Our DFT code, r²SCAN+rVV10 single point with band energies (6 atoms, 81 k-points, bands at 80 k-points): 15 s on 4 vCPUs (AMD EPYC)"}, {"method": "SCAN", "program": "VASP 6.6.1", "values": {"formation energy": -1.366}, "volume_above_measured_percent": 3.9}, {"method": "r²SCAN+rVV10, corrected for spin–orbit coupling", "program": "our DFT code", "structure_from": "r²SCAN+rVV10", "spin_orbit_shift_from": {"formation energy": "r²SCAN+rVV10+SOC in our DFT code", "cohesive energy": "r²SCAN+rVV10+SOC in our DFT code"}, "values": {"formation energy": -1.43, "cohesive energy": 4.09}, "vCPU_hours": 0.013, "longest_run": "Our DFT code, r²SCAN+rVV10+SOC single point with band energies (6 atoms, 45 k-points, bands at 10 k-points): 12 s on 4 vCPUs (AMD EPYC)"}, {"method": "r²SCAN, corrected for spin–orbit coupling", "program": "our DFT code", "structure_from": "r²SCAN", "spin_orbit_shift_from": {"formation energy": "r²SCAN+SOC in our DFT code", "cohesive energy": "r²SCAN+SOC in our DFT code"}, "values": {"formation energy": -1.381, "cohesive energy": 3.96}, "vCPU_hours": 0.012, "longest_run": "Our DFT code, r²SCAN+SOC single point with band energies (6 atoms, 45 k-points, bands at 12 k-points): 11 s on 4 vCPUs (AMD EPYC)"}], "functionals with a Hubbard U": [{"method": "PBE+U", "program": "our DFT code", "is_fitted_to_such_measurements": true, "notes": ["The reference energies of O₂, F₂, Cl₂ and each metal with a U, and most values of U, were fitted to measured formation enthalpies, which may have included this crystal's."], "caution": "Some of these results are doubtful; see the notes after them.", "values": {"formation energy": -1.254}, "volume_above_measured_percent": 30.7, "vCPU_hours": 0.092, "longest_run": "Our DFT code, PBE+U relaxation (6 atoms, 81 k-points, 24 steps): 35 s on 4 vCPUs (AMD EPYC)"}], "hybrid functionals": [{"method": "B3LYP", "program": "our DFT code", "caution": "Some of these results are doubtful; see the notes after them.", "values": {"formation energy": -1.32}, "volume_above_measured_percent": 97.0, "vCPU_hours": 4.8, "longest_run": "Our DFT code, B3LYP relaxation (6 atoms, 45 k-points, 41 steps): 16 min on 16 vCPUs (AMD EPYC)", "notes_on_the_results": {"notes": ["Its relaxation moved far from the starting structure, so its bonding may differ from the real crystal's."]}}, {"method": "HSE06", "program": "our DFT code", "caution": "Some of these results are doubtful; see the notes after them.", "values": {"formation energy": -1.221}, "volume_above_measured_percent": 24.7, "vCPU_hours": 0.96, "longest_run": "Our DFT code, HSE06 relaxation (6 atoms, 45 k-points, 9 steps): 2.1 min on 16 vCPUs (AMD EPYC)"}, {"method": "HSE06", "program": "VASP 6.6.1", "caution": "Some of these results are doubtful; see the notes after them.", "values": {"formation energy": -1.21}, "volume_above_measured_percent": 27.2}, {"method": "HSE06+D3", "program": "our DFT code", "caution": "Some of these results are doubtful; see the notes after them.", "values": {"formation energy": -1.249}, "volume_above_measured_percent": -3.5, "vCPU_hours": 0.59, "longest_run": "Our DFT code, r²SCAN+rVV10 relaxation (6 atoms, 81 k-points, 11 steps): 81 s on 4 vCPUs (AMD EPYC)"}, {"method": "HSEsol", "program": "our DFT code", "values": {"formation energy": -1.235}, "volume_above_measured_percent": 8.3, "vCPU_hours": 0.78, "longest_run": "Our DFT code, HSEsol relaxation (6 atoms, 45 k-points, 8 steps): 2.1 min on 16 vCPUs (Intel Xeon)"}, {"method": "PBE0", "program": "our DFT code", "caution": "Some of these results are doubtful; see the notes after them.", "values": {"formation energy": -1.222}, "volume_above_measured_percent": 28.3, "vCPU_hours": 1.2, "longest_run": "Our DFT code, PBE0 relaxation (6 atoms, 45 k-points, 14 steps): 3.4 min on 16 vCPUs (AMD EPYC)"}, {"method": "r²SCAN0", "program": "our DFT code", "values": {"formation energy": -1.314}, "volume_above_measured_percent": 6.7, "vCPU_hours": 0.67, "longest_run": "Our DFT code, r²SCAN0 relaxation (6 atoms, 45 k-points, 8 steps): 1.8 min on 16 vCPUs (Intel Xeon)"}, {"method": "r²SCANh", "program": "our DFT code", "values": {"formation energy": -1.358}, "volume_above_measured_percent": 6.1, "vCPU_hours": 0.61, "longest_run": "Our DFT code, r²SCANh relaxation (6 atoms, 45 k-points, 7 steps): 98 s on 16 vCPUs (AMD EPYC)"}, {"method": "HSE06, corrected for spin–orbit coupling", "program": "our DFT code", "structure_from": "HSE06", "spin_orbit_shift_from": {"formation energy": "r²SCAN+SOC in our DFT code"}, "caution": "Some of these results are doubtful; see the notes after them.", "values": {"formation energy": -1.211}, "vCPU_hours": 0.17, "longest_run": "Our DFT code, HSE06+SOC single point with band energies (6 atoms, 24 k-points, bands at 1 k-point): 34 s on 16 vCPUs (AMD EPYC)"}], "the RPA": [{"method": "RPA", "program": "VASP 6.6.1", "structure_from": "r²SCAN+rVV10", "uncertainty_of_the_calculation": {"formation energy": 0.03, "cohesive energy": 0.05}, "notes": ["The RPA's orbitals, r²SCAN's and not PBEsol's, were chosen here partly because they matched measured energies and volumes slightly better, in tests that may have included this crystal."], "values": {"formation energy": -1.23, "cohesive energy": 3.82}}], "quantum Monte Carlo and coupled clusters": [{"method": "diffusion Monte Carlo", "program": "QMCPACK 4.4.0; Quantum ESPRESSO 7.5", "structure_from": "r²SCAN+rVV10", "uncertainty_of_the_calculation": {"cohesive energy": 0.09}, "notes": ["In our tests, compounds of Nb, Mo, Rh, Pd, W and Pt were bound too weakly, by up to 1.5 eV for each such atom, so the cohesive energy of WOCl₄ may be up to 0.25 eV per atom too low, beyond its error.", "Spin–orbit coupling, which is left out, lowers the free atoms by about 0.08 eV per atom, by measured or calculated levels, so the cohesive energy of WOCl₄ is too high by up to about that much, here and in a functional alike."], "values": {"cohesive energy": 3.9}}]}, "without_a_value": [{"methods": ["AM05 in VASP"], "why": "It gave no result. The electrons did not reach self-consistency."}, {"methods": ["r²SCAN-L in VASP"], "why": "Our set-up doesn't run it."}, {"methods": ["OFR2 in VASP"], "why": "Our set-up doesn't run it."}, {"methods": ["AFQMC on cohesion"], "why": "It gave no result. On the k-mesh that it needs, the RPA that corrects for the cell's size could outlast the 20 hours that a run is given here. The check before a run only estimates that mesh, so it passes some cells that are then refused."}], "notes_on_the_results": {"notes_on_several_methods": [{"methods": ["BLYP", "PBE", "revPBE", "RPBE", "revTPSS", "PBE+U", "B3LYP", "HSE06", "PBE0", "HSE06, corrected for spin–orbit coupling"], "note": "Its layers, chains or molecules are all but unbound in this functional, so its volume probably depends on where the relaxation stopped."}, {"methods": ["PBE+D3", "revPBE+D3", "r²SCAN+D3", "HSE06+D3"], "note": "D3's coefficients change steeply with this crystal's size, which may have given it a false cell, energy, modulus or magnetic order."}]}}